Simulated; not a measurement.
{"formula": "Sr5Cr2N6", "space_group": "C2/c", "property": "phonon spectrum", "method": {"name": "harmonic phonons by finite displacements in r²SCAN", "program": "The DFT code for the forces and phonopy 4.13 for the interpolation, with our own scripts for the force constants and sums", "known_error": "In our tests of r²SCAN on magnetic insulators, mostly with a U, the highest optical frequency at Γ, without any longitudinal shift, was typically 1% from the measured one and at worst 35% (17 crystals), and the entropy, which lacks the spins' part, up to 22% too low (4)."}, "notes": ["The force constants are from frozen waves at 6 distinct wavevectors, on a superlattice that is at least 12 Å across.", "The sums over the modes are given whether or not the crystal survives to each temperature, and leave out anharmonicity, thermal expansion and the spins' part.", "An instability between the calculated wavevectors could be missed, as could a weak one to a uniform strain.", "The Debye temperature is that of a Debye spectrum with the same mean frequency, and can lie far from the usual one, which rests on the sound waves.", "The dispersion's lines are in the reciprocal axes of the conventional cell, and run from Γ up to the wave that doubles the primitive cell. A point with * is interpolated, which is least sure for the lowest branches, and can make a real mode imaginary. Without the LO–TO splitting, its longitudinal modes may be too low at ζ = 0, and any interpolated point is less sure.", "Wavevectors q are in the reciprocal axes of the conventional cell.", "The remaining notes are on the crystal's structure and ground state.", "r²SCAN can choose the wrong magnetic order, or give one to a crystal that really has none."], "caution": "Some of these results are doubtful; see the notes after them.", "values": {"has_imaginary_modes": false, "highest_frequency_cm-1": 759, "optical_frequencies_at_gamma_cm-1": [48, 53, 59, 70, 76, 77, 78, 91, 96, 105, 107, 111, 112, 115, 123, 129, 133, 139, 142, 144, 146, 161, 164, 166, 168, 175, 176, 178, 180, 203, 204, 205, 210, 222, 227, 231, 236, 255, 255, 282, 282, 304, 311, 319, 337, 342, 343, 346, 352, 355, 363, 383, 383, 385, 392, 396, 404, 432, 432, 491, 494, 495, 496, 573, 582, 584, 601, 630, 636, 644, 652, 701, 711, 736, 739], "frequencies_at_zone_boundary_cm-1": {"q = (0, 0, 1/2)": [34, 34, 38, 38, 59, 59, 67, 67, 87, 87, 90, 90, 96, 96, 110, 110, 123, 123, 137, 137, 142, 142, 143, 143, 152, 152, 171, 171, 174, 174, 184, 184, 204, 204, 207, 207, 225, 225, 241, 241, 259, 259, 284, 284, 307, 307, 326, 326, 341, 341, 350, 350, 362, 362, 385, 385, 390, 390, 400, 400, 431, 431, 494, 494, 496, 496, 575, 575, 593, 593, 633, 633, 651, 651, 709, 709, 737, 737], "q = (1/2, 1/2, 1/2)": [39, 58, 61, 64, 75, 80, 83, 87, 89, 94, 97, 100, 106, 113, 113, 118, 120, 125, 130, 133, 138, 139, 144, 144, 151, 157, 157, 170, 172, 181, 182, 183, 198, 198, 200, 202, 226, 229, 233, 233, 255, 260, 264, 269, 296, 299, 312, 314, 337, 341, 352, 360, 362, 372, 376, 385, 389, 396, 408, 422, 425, 438, 486, 489, 498, 501, 582, 599, 604, 610, 630, 649, 661, 666, 707, 726, 742, 756], "q = (1/2, 1/2, 0)": [41, 62, 63, 68, 72, 76, 85, 89, 90, 91, 98, 102, 106, 107, 116, 119, 123, 127, 131, 132, 137, 142, 146, 148, 150, 151, 153, 159, 169, 170, 189, 190, 197, 201, 204, 205, 223, 229, 231, 234, 257, 261, 264, 270, 298, 301, 310, 312, 338, 339, 352, 359, 366, 369, 372, 380, 391, 399, 413, 415, 430, 436, 486, 489, 498, 501, 583, 594, 602, 619, 631, 642, 662, 667, 711, 721, 746, 754], "q = (1, 0, 0)": [47, 56, 57, 64, 72, 81, 83, 88, 90, 109, 109, 110, 110, 111, 113, 114, 118, 124, 125, 133, 142, 148, 153, 154, 157, 160, 165, 165, 166, 180, 186, 187, 193, 197, 201, 210, 216, 223, 230, 241, 250, 255, 258, 258, 289, 307, 310, 321, 335, 337, 341, 353, 356, 356, 384, 391, 398, 401, 425, 425, 427, 434, 492, 494, 494, 495, 599, 609, 612, 635, 636, 641, 653, 664, 721, 743, 753, 759], "q = (1, 0, 1/2)": [55, 55, 59, 59, 80, 80, 82, 82, 103, 103, 103, 103, 112, 112, 119, 119, 125, 125, 127, 127, 145, 145, 148, 148, 155, 155, 168, 168, 172, 172, 189, 189, 195, 195, 203, 203, 223, 223, 236, 236, 252, 252, 259, 259, 298, 298, 316, 316, 335, 335, 346, 346, 358, 358, 392, 392, 393, 393, 425, 425, 432, 432, 492, 492, 495, 495, 603, 603, 623, 623, 639, 639, 660, 660, 730, 730, 758, 758]}, "dispersion_cm-1": {"(ζ, 0, 0)": {"ζ = 0": [0, 0, 0, 48, 53, 59, 70, 76, 77, 78, 91, 96, 105, 107, 111, 112, 115, 123, 129, 133, 139, 142, 144, 146, 161, 164, 166, 168, 175, 176, 178, 180, 203, 204, 205, 210, 222, 227, 231, 236, 255, 255, 282, 282, 304, 311, 319, 337, 342, 343, 346, 352, 355, 363, 383, 383, 385, 392, 396, 404, 432, 432, 491, 494, 495, 496, 573, 582, 584, 601, 630, 636, 644, 652, 701, 711, 736, 739], "ζ = 1/2*": [39, 43, 57, 60, 70, 80, 81, 84, 86, 90, 97, 101, 106, 107, 109, 112, 118, 123, 130, 134, 138, 142, 151, 151, 157, 161, 163, 165, 170, 172, 183, 187, 199, 202, 206, 209, 220, 225, 232, 239, 256, 256, 263, 273, 291, 305, 324, 324, 336, 339, 345, 354, 357, 361, 383, 388, 388, 403, 406, 406, 434, 440, 490, 492, 497, 498, 582, 589, 596, 621, 632, 639, 650, 664, 715, 717, 747, 750], "ζ = 1": [47, 56, 57, 64, 72, 81, 83, 88, 90, 109, 109, 110, 110, 111, 113, 114, 118, 124, 125, 133, 142, 148, 153, 154, 157, 160, 165, 165, 166, 180, 186, 187, 193, 197, 201, 210, 216, 223, 230, 241, 250, 255, 258, 258, 289, 307, 310, 321, 335, 337, 341, 353, 356, 356, 384, 391, 398, 401, 425, 425, 427, 434, 492, 494, 494, 495, 599, 609, 612, 635, 636, 641, 653, 664, 721, 743, 753, 759]}, "(0, ζ, 0)": {"ζ = 0": [0, 0, 0, 48, 53, 59, 70, 76, 77, 78, 91, 96, 105, 107, 111, 112, 115, 123, 129, 133, 139, 142, 144, 146, 161, 164, 166, 168, 175, 176, 178, 180, 203, 204, 205, 210, 222, 227, 231, 236, 255, 255, 282, 282, 304, 311, 319, 337, 342, 343, 346, 352, 355, 363, 383, 383, 385, 392, 396, 404, 432, 432, 491, 494, 495, 496, 573, 582, 584, 601, 630, 636, 644, 652, 701, 711, 736, 739], "ζ = 1/2*": [42, 51, 60, 62, 65, 76, 78, 85, 91, 99, 101, 104, 108, 112, 114, 115, 119, 123, 124, 134, 137, 140, 142, 144, 153, 158, 161, 169, 170, 183, 185, 188, 196, 196, 198, 208, 225, 230, 231, 232, 257, 258, 268, 268, 297, 303, 309, 316, 338, 339, 351, 359, 361, 366, 370, 385, 397, 400, 412, 413, 428, 428, 487, 487, 499, 500, 593, 598, 608, 625, 637, 638, 644, 662, 709, 736, 739, 752], "ζ = 1": [47, 56, 57, 64, 72, 81, 83, 88, 90, 109, 109, 110, 110, 111, 113, 114, 118, 124, 125, 133, 142, 148, 153, 154, 157, 160, 165, 165, 166, 180, 186, 187, 193, 197, 201, 210, 216, 223, 230, 241, 250, 255, 258, 258, 289, 307, 310, 321, 335, 337, 341, 353, 356, 356, 384, 391, 398, 401, 425, 425, 427, 434, 492, 494, 494, 495, 599, 609, 612, 635, 636, 641, 653, 664, 721, 743, 753, 759]}, "(0, 0, ζ)": {"ζ = 0": [0, 0, 0, 48, 53, 59, 70, 76, 77, 78, 91, 96, 105, 107, 111, 112, 115, 123, 129, 133, 139, 142, 144, 146, 161, 164, 166, 168, 175, 176, 178, 180, 203, 204, 205, 210, 222, 227, 231, 236, 255, 255, 282, 282, 304, 311, 319, 337, 342, 343, 346, 352, 355, 363, 383, 383, 385, 392, 396, 404, 432, 432, 491, 494, 495, 496, 573, 582, 584, 601, 630, 636, 644, 652, 701, 711, 736, 739], "ζ = 1/4*": [19, 19, 35, 46, 50, 59, 66, 76, 80, 82, 92, 94, 97, 107, 109, 111, 119, 126, 129, 135, 139, 142, 143, 148, 155, 157, 167, 173, 174, 175, 181, 183, 204, 205, 205, 209, 223, 228, 234, 240, 256, 257, 283, 283, 304, 310, 321, 333, 341, 342, 347, 351, 358, 363, 383, 385, 388, 391, 396, 403, 432, 432, 492, 494, 495, 496, 573, 578, 588, 598, 631, 635, 647, 652, 703, 711, 736, 738], "ζ = 1/2": [34, 34, 38, 38, 59, 59, 67, 67, 87, 87, 90, 90, 96, 96, 110, 110, 123, 123, 137, 137, 142, 142, 143, 143, 152, 152, 171, 171, 174, 174, 184, 184, 204, 204, 207, 207, 225, 225, 241, 241, 259, 259, 284, 284, 307, 307, 326, 326, 341, 341, 350, 350, 362, 362, 385, 385, 390, 390, 400, 400, 431, 431, 494, 494, 496, 496, 575, 575, 593, 593, 633, 633, 651, 651, 709, 709, 737, 737]}}, "density_of_states": {"bin_width_cm-1": 40, "percent_of_modes": [1, 8, 12, 12, 10, 8, 5, 5, 6, 7, 5, 0, 5, 0, 3, 4, 3, 2, 4]}, "mean_frequency_cm-1": 295, "mean_frequency_by_element_cm-1": {"Sr": 130, "Cr": 338, "N": 418}, "debye_temperature_of_the_mean_frequency_K": 566, "widest_gap_cm-1": 71, "branch_groups": [{"branches": 40, "range_cm-1": [0, 242], "kinetic_energy_percent": {"Sr": 73, "N": 15, "Cr": 12}}, {"branches": 22, "range_cm-1": [250, 441], "kinetic_energy_percent": {"N": 78, "Cr": 19}}, {"branches": 4, "range_cm-1": [486, 502], "kinetic_energy_percent": {"N": 83, "Cr": 17}}, {"branches": 8, "range_cm-1": [573, 668], "kinetic_energy_percent": {"N": 79, "Cr": 20}}, {"branches": 4, "range_cm-1": [700, 759], "kinetic_energy_percent": {"N": 85, "Cr": 15}}], "zero_point_energy_meV_per_atom": 54.9, "vibrational_free_energy_meV_per_atom": {"50 K": 55, "100 K": 52, "200 K": 39, "298 K": 17, "600 K": -87, "1000 K": -282}, "vibrational_entropy_J_per_K_mol_atoms": {"50 K": 2.4, "100 K": 7.7, "200 K": 17.3, "298 K": 24.9, "600 K": 40.4, "1000 K": 52.7}, "isochoric_heat_capacity_J_per_K_mol_atoms": {"50 K": 4.8, "100 K": 10.6, "200 K": 17.2, "298 K": 20.4, "600 K": 23.6, "1000 K": 24.4}, "isochoric_specific_heat_at_298_K_J_per_g_K": 0.424, "mean_on_site_force_constant_N_per_m": {"Sr": 105, "Cr": 457, "N": 170}, "rms_displacement_along_one_axis_at_298_K_Å": {"Sr": 0.098, "Cr": 0.071, "N": 0.097}, "rms_displacement_along_one_axis_at_0_K_Å": {"Sr": 0.043, "Cr": 0.038, "N": 0.061}, "rms_displacement_by_axis_at_298_K_Å": {"Sr": {"a": 0.101, "b": 0.095, "c": 0.096}, "Cr": {"a": 0.071, "b": 0.074, "c": 0.067}, "N": {"a": 0.104, "b": 0.097, "c": 0.088}}}, "structure": {"cell": {"a": 10.252, "b": 6.514, "c": 13.527, "beta": 101.35}, "sites": [["Sr", "4e", 0, 0.1128, 0.25], ["Sr", "8f", 0.0684, 0.2348, 0.9969], ["Sr", "8f", 0.1583, 0.4159, 0.7161], ["Cr", "8f", 0.2246, 0.3628, 0.4277], ["N", "8f", 0.0636, 0.4477, 0.3724], ["N", "8f", 0.1509, 0.0483, 0.6427], ["N", "8f", 0.2234, 0.0668, 0.436]], "relaxed_in": "r²SCAN", "starting_structure": "a calculated one from the Materials Project"}, "ground_state": {"method": "r²SCAN", "program": "dft", "energy_above_hull_meV_per_atom": 67, "magnetic_order": "antiferromagnetic"}, "notes_on_the_results": {"notes": ["With so small a gap the electrons are smeared by 0.15 eV, as a metal's are, which can put some of them across it.", "The band gap in r²SCAN is too small for Born charges, so the LO–TO splitting is left out near Γ, and the top of each band of modes may be too low. So may the highest frequency, and any gap between the bands may be too wide or not be real.", "The zone's boundary is listed only where a wave doubles the cell. The softest mode there has 83% of its kinetic energy on Sr. Sr moves furthest.", "The forces are those of its calculated antiferromagnetic order at 0 K.", "The remaining notes are on the crystal's structure and ground state.", "Calculated moments can open a gap as narrow as this crystal's in one that is really a metal, as r²SCAN's do in TaSe₂, though a real gap may also be wider."]}, "run_times": {"this_property": ["r²SCAN single point, 179 runs (spin-polarised): from 48 s (26 atoms, 120 k-points) to 9.1 min (52 atoms, 60 k-points) on 16 vCPUs, summing to 13 h.", "phonopy, phonon spectrum and thermal properties from given force constants (26 atoms): 2 s on 4 vCPUs (AMD EPYC).", "phonopy, phonon density of states from given force constants (26 atoms): 4 s on 4 vCPUs (Intel Xeon).", "phonopy, phonon dispersion from given force constants (26 atoms): 4 s on 4 vCPUs (Intel Xeon).", "Together these used 208 vCPU-hours."]}}